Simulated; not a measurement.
{"formula": "Ba3SiN3", "space_group": "Cmce", "property": "one free layer's structure and bands, and the energy to peel it off the crystal", "method": {"name": "r²SCAN+rVV10", "program": "dft", "known_error": "In our tests its exfoliation energies lay within the wide scatter of measurements for three crystals and 35% under the one measurement for a fourth, and of gapless layers only graphene has been compared, whose work function it put 0.3 eV too low."}, "notes": ["The layer's values leave out spin–orbit coupling.", "The layer was relaxed with about 14 Å of vacuum between its images, keeping its symmetry, and wasn't tested for distortions or unstable vibrations. Its cell is converged to about 0.3% by its stress, with any steps made between relaxations in fixed cells.", "The space group and the ground state are the bulk crystal's, as are the sizes of the errors in the later notes, though their warnings about the method hold for the layer too."], "caution": "Some of these results are doubtful; see the notes after them.", "values": {"exfoliation_energy_meV_per_Å2": 38.3, "exfoliation_energy_meV_per_atom": 85, "exfoliation_energy_from_a_better_stacking_meV_per_Å2": 38.5, "layer_band_gap_eV": 0.0, "layer_states_at_fermi_level_per_eV_per_atom": 0.25, "layer_work_function_eV": 2.82, "layer_magnetic_order": "none", "layer_thickness_between_outermost_nuclei_Å": 6.85, "layer_strain_when_freed_percent": {"least": -1.6, "greatest": 4.3}, "layer_spacing_in_the_crystal_Å": 11.5, "shortest_contact_between_layers_Å": 5.02}, "structure": {"free_layer": {"layer_group_in_its_standard_setting": "pbam", "cell": {"a": 6.888, "b": 9.269, "gamma": 90.0}, "columns": ["element", "x", "y", "height_Å"], "atoms": [["Ba", 0.2373, 0.654, -3.425], ["Ba", 0.2627, 0.154, -3.425], ["Ba", 0.7373, 0.846, -3.425], ["Ba", 0.7627, 0.346, -3.425], ["Ba", 0.0869, 0.8284, 0.0], ["Ba", 0.4131, 0.3284, 0.0], ["Ba", 0.5869, 0.6716, 0.0], ["Ba", 0.9131, 0.1716, 0.0], ["Ba", 0.2373, 0.654, 3.425], ["Ba", 0.2627, 0.154, 3.425], ["Ba", 0.7373, 0.846, 3.425], ["Ba", 0.7627, 0.346, 3.425], ["Si", 0.0, 0.5, -1.213], ["Si", 0.5, 0.0, -1.213], ["Si", 0.0, 0.5, 1.213], ["Si", 0.5, 0.0, 1.213], ["N", 0.0908, 0.3586, -2.181], ["N", 0.4092, 0.8586, -2.181], ["N", 0.5908, 0.1414, -2.181], ["N", 0.9092, 0.6414, -2.181], ["N", 0.1747, 0.5573, 0.0], ["N", 0.3253, 0.0573, 0.0], ["N", 0.6747, 0.9427, 0.0], ["N", 0.8253, 0.4427, 0.0], ["N", 0.0908, 0.3586, 2.181], ["N", 0.4092, 0.8586, 2.181], ["N", 0.5908, 0.1414, 2.181], ["N", 0.9092, 0.6414, 2.181]], "relaxed_in": "r²SCAN+rVV10"}, "bulk_crystal": {"cell": {"a": 23.003, "b": 6.605, "c": 9.42}, "sites": [["Ba", "8f", 0, 0.0837, 0.1715], ["Ba", "16g", 0.1496, 0.2406, 0.355], ["Si", "8d", 0.4473, 0, 0], ["N", "8f", 0, 0.1783, 0.4392], ["N", "16g", 0.0951, 0.1053, 0.6355]], "relaxed_in": "r²SCAN+rVV10", "starting_structure": "a calculated one from the Alexandria database"}}, "ground_state": {"method": "r²SCAN+rVV10", "program": "dft", "energy_above_hull_meV_per_atom": 73, "magnetic_order": "none"}, "notes_on_the_results": {"notes": ["Those differ slightly, which adds to the error of any difference between the runs, and can by itself fail a check.", "By an estimate from runs of rigid layers, the crystal would gain 0.2 meV/Å² by sliding its layers to another stacking.", "The shortest contact between the crystal's layers is Ba–Ba, which may be partly a chemical bond, unlike those in the van der Waals crystals of our tests."]}, "run_times": {"this_property": ["r²SCAN+rVV10 single point, 6 runs (28 atoms, 324 k-points): 31 s to 2.5 min each on 16 vCPUs, summing to 9.8 min.", "r²SCAN+rVV10 single point, 2 runs (28 atoms, cell with vacuum): 29 s (54 k-points) and 59 s (48 k-points) on 16 vCPUs.", "r²SCAN+rVV10 relaxation in a fixed cell, 6 runs (28 atoms, 54 k-points, cell with vacuum): from 2.2 min to 11 min (both of those: 7 steps) on 16 vCPUs, summing to 38 min.", "r²SCAN+rVV10 single point with band energies (28 atoms, 48 k-points, bands at 72 k-points, cell with vacuum): 2.5 min on 16 vCPUs (Intel Xeon).", "Together these used 14 vCPU-hours."]}}